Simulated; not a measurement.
{"formula": "Ca3Zr2TaN6", "space_group": "C2/m", "property": "relaxed structure and formation energy", "method": {"name": "r²SCAN", "program": "dft", "known_error": "On compounds other than oxides and halides in our tests, it missed measured formation enthalpies by 0.06 eV per atom and volumes by 1.6% on average. Its competing phases and elements may have used any of our builds. Put on one zero, their energies agreed within 0.13 meV per atom in nine of ten, but about one magnetic run in fifty ended in another state."}, "notes": ["A learned potential took the relaxation's first steps, and DFT finished it. No distortion of lower symmetry was looked for, except any that an order of spins or orbitals brings, so the crystal may be unstable against one.", "The values with spin–orbit coupling rest on a further run, with no atom moved. All the others leave it out.", "The hull is built from a list of measured and predicted phases of these elements, in the same method. Most of those were relaxed by a learned potential and then loosely by DFT, which in a few left the potential's cell as it was.", "In our tests the cohesive energies of 22 transition metals missed by 0.4 eV per atom on average, and a compound carries its elements' errors in proportion.", "The states at the Fermi level are averaged over about 0.1 eV.", "A label such as Ca1 counts that element's sites, in the structure's order.", "The formation energy is relative to fcc Ca, ω-Zr (lower in r²SCAN than its usual form), bcc Ta and N₂ molecules.", "Our list of phases has no other structure of this formula, so none was compared."], "structure": {"cell": {"a": 5.644, "b": 9.773, "c": 5.879, "beta": 108.7}, "sites": [["Ca", "2a", 0, 0, 0], ["Ca", "4g", 0, 0.3331, 0], ["Zr", "4h", 0, 0.1666, 0.5], ["Ta", "2d", 0, 0.5, 0.5], ["N", "4i", 0.2495, 0, 0.7129], ["N", "8j", 0.2317, 0.3393, 0.7131]], "relaxed_in": "r²SCAN", "before_relaxation": {"source": "a calculated one from the Alexandria database", "space_group": "C2/m", "cell": {"a": 5.679, "b": 9.833, "c": 5.914, "beta": 108.7}, "sites": [["Ca", "2a", 0, 0, 0], ["Ca", "4g", 0, 0.3332, 0], ["Zr", "4h", 0, 0.1666, 0.5], ["Ta", "2d", 0, 0.5, 0.5], ["N", "4i", 0.2507, 0, 0.714], ["N", "8j", 0.2319, 0.3396, 0.7144]]}}, "values": {"formation_energy_eV_per_atom": -1.672, "energy_above_hull_meV_per_atom": 0, "cohesive_energy_eV_per_atom": 6.2, "band_gap_eV": 0.0, "states_at_fermi_level_per_eV_per_atom": 0.15, "unenhanced_sommerfeld_coefficient_mJ_per_K2_per_mol_of_atoms": 0.36, "density_g_per_cm3": 6.14, "volume_Å3_per_atom": 12.8, "magnetic_order": "none", "formation_energy_with_spin_orbit_eV_per_atom": -1.67, "band_gap_with_spin_orbit_eV": 0.0, "states_at_fermi_level_with_spin_orbit_per_eV_per_atom": 0.15, "dimensions_of_bonding": 3, "is_polar": false, "nearest_neighbours_Å": {"Ta–N": 2.17, "Zr–N": 2.25, "Ca–N": 2.44}, "neighbours": {"Ca1": "6 N (4 at 2.44 and 2 at 2.52 Å) [CaN₆ octahedron, angles 80 to 100°]", "Ca2": "6 N (2 at 2.44, 2 at 2.45 and 2 at 2.52 Å) [CaN₆ octahedron, angles 80 to 98°]", "Zr": "6 N at 2.25 Å, 3 Zr at 3.26 Å and 3 Ta at 3.26 Å [ZrN₆ octahedron, angles 83 to 95°]", "Ta": "6 N at 2.17 Å and 6 Zr at 3.26 Å [TaN₆ octahedron]", "N1": "1 Ta at 2.17 Å, 2 Zr at 2.25 Å and 3 Ca (2 at 2.45 and 1 at 2.52 Å)", "N2": "1 Ta at 2.17 Å, 2 Zr at 2.25 Å and 3 Ca (2 at 2.44 and 1 at 2.52 Å)"}, "shortest_distances_of_other_pairs_Å": {"Ca–Ca": 3.26, "Ca–Zr": 3.36, "Ca–Ta": 3.36}, "lowest_mixture_of_other_formulas": [{"formula": "Ca4Zr3TaN8", "space_group": "R-3m", "share_of_atoms": 0.889, "formation_energy_eV_per_atom": -1.695, "structure_is_from": "Alexandria"}, {"formula": "Ca2TaN3", "space_group": "Cmc2_1", "share_of_atoms": 0.083, "formation_energy_eV_per_atom": -1.48, "structure_is_by_analogy": true}, {"formula": "TaN", "space_group": "P-62m", "share_of_atoms": 0.028, "formation_energy_eV_per_atom": -1.359, "structure_is_from": "the Materials Project"}], "energy_above_that_mixture_meV_per_atom": -4}, "notes_on_the_results": {"notes": ["Through its 6 N, each Ca shares edges with 6 Ca, 4 Zr and 2 Ta, and corners with 4 Zr and 2 Ta. Through its 6 N, Zr shares edges with 6 Ca, 3 Zr and 3 Ta, and corners with 6 Ca. Through its 6 N, Ta shares edges with 6 Ca and 6 Zr, and corners with 6 Ca.", "The relaxed crystal is itself among the listed phases, one from Alexandria.", "No lower state came from starting with parallel spins.", "Its Fermi level lies about 1.1 eV above a gap of about 0.7 eV, with 1 electron between them for every 12 atoms."]}, "run_times": {"relaxation_and_ground_state": ["The learned potential PET-MAD, first guess at the structure, which DFT may not use (12 atoms): 15 s on 4 vCPUs (AMD EPYC).", "r²SCAN single point, 2 runs (12 atoms): 17 s (240 k-points, light settings) and 19 s (4×4×4 k-mesh, spin-polarised) on 4 vCPUs (AMD EPYC).", "r²SCAN single point, 3 runs (12 atoms): from 8 s (240 k-points, spin-polarised, light settings) to 15 s (576 k-points) on 16 vCPUs (AMD EPYC), summing to 32 s.", "r²SCAN relaxation (12 atoms, 294 k-points, 5 steps): 14 s on 16 vCPUs (AMD EPYC).", "r²SCAN single point with band energies (12 atoms, 288 k-points, bands at 454 k-points): 22 s on 16 vCPUs (AMD EPYC).", "r²SCAN single point with density of states (12 atoms, 5×5×5 k-mesh, 10×10×10 k-mesh for the density of states): 11 s on 16 vCPUs (AMD EPYC).", "r²SCAN+SOC single point with density of states (12 atoms, 5×5×5 k-mesh, 10×10×10 k-mesh for the density of states): 47 s on 16 vCPUs (AMD EPYC).", "Together these used 37 vCPU-minutes."]}}